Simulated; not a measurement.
{"step": "Ru(chd)(CO)3* → Ru(chd)(CO)2* + CO*", "covered_by": "chd*, 2 in the cell, or 1.2 a nm²", "abbreviations": {"chd": "1,3-cyclohexadiene, C6H8"}, "face": "Ru(10-15)", "about": "Part of a network of reactions for the thermal atomic layer deposition of Ru on itself. The slab was cut from the crystal at rev-vdW-DF2's lattice (a = 2.711, c = 4.276 Å), and is 7.2 Å thick, with its lowest 50% of atoms held. It has narrow (0001) terraces, between steps of both close-packed sorts. In rev-vdW-DF2's tests of this slab with Cl, CO and an adatom, a finer k-mesh than the energies' moved an energy of adsorption by up to 0.01 eV (0.6%), a wider cell (where the site was the same) by 0.01 eV (0.6%), and more held layers by 0.13 eV (7.0%), where the percentages are of those energies' mean size.", "method": "Plane-wave PAW DFT in our DFT code. rev-vdW-DF2 made the structures and vibrations, from starts that learned potentials proposed, and r²SCAN+rVV10, optB88-vdW and RPBE are single points on those structures. optB88-vdW is close kin to rev-vdW-DF2, so their agreement shows little. RPBE has no dispersion, so it binds large fragments too weakly, to the slab and to each other. A star marks what is adsorbed. Energies are electronic, with no zero-point energy unless they say so. PET-MAD ran with D3 dispersion. The slab is Ru100, with its lowest 50 atoms held, in a cell of 1.69 nm² by 27.5 Å, with a dipole correction. Its k-mesh is 2×2 shifted for structures and 2×2 shifted for energies, which are extrapolated from a Gaussian smearing of 0.2 eV. Each energy had a search for lower electronic states. rev-vdW-DF2's also tested for a magnet, and the other methods have spin only where it found one. In a bond or a structure the slab's atoms are marked (s) and the layer's (l), and z is from the slab's highest atom under the layer alone. Atoms count as bonded within 1.22 times the sum of their covalent radii plus 0.1 Å, and hollows of different stacking aren't told apart. Wavenumbers are with the slab held still, so by the reduced mass the stretch of a bond to one of its atoms is too low, by up to about half where that atom is much the lighter. The layer is held still too, so the stretch of a heavy atom's bond to one of its light atoms can be several times too low. The layer's copies are spectators, and whatever the equation names is added to them. Every structure has that same count, which stay whole on the slab but are arranged anew, and its energy is taken against the layer alone, as its own search arranged it, which needn't be the lowest way. What is added can squeeze the spectators into the rest of a small cell, which can cost more than on a wide face at this coverage. Only a metal atom that is added, bare or in a complex, may bond to spectators, and not if one of its ligands is their like. Any other bond to one counts as another species, and so as another step. Whether such a layer would form, or last at a process's temperature, isn't tested here. Each reactant and product is at its lowest found, in a cell of its own with the whole layer. But Ru(chd)(CO)3* was sought by landing the free molecule, so a lower form may lie behind a barrier. A path may pass through such a form, and the values still count from the given one.", "the_layer_alone_in_rev-vdW-DF2": {"copies_by_their_bonds": {"C to 1 Ru (×4)": 2}}, "search": "The learned potential PET-MAD began 18 scans and 40 guesses with the bonds half made, tried tops in 112 further arrangements of the spectators, and refined the lowest. A further search put DFT's top on the clean face among the spectators. DFT tried only the lowest few paths, and a lower one may exist. Moves between sites, of the spectators too, are taken to be faster than the step.", "known_errors": ["Against 15 barriers of small molecules on Ru, Rh, Ir and NiAl, derived from measurements (three are those of functionals that match molecular beams, one of them RPBE), the mean absolute error was 0.41 eV (46% of the mean size) in rev-vdW-DF2, 0.50 (55%) in r²SCAN+rVV10, 0.35 (39%) in optB88-vdW and 0.16 (18%) in RPBE. On average rev-vdW-DF2 put the 7 from the gas 0.56 eV (77%) too low, the 5 splittings on the surface 0.29 eV (31%) too low and the 3 recombinations 0.28 eV (22%) too high. In rev-vdW-DF2, 29 differences between them of over 0.2 eV (0.87 on average) were 58% off, and 86% had the right sign. So rev-vdW-DF2 missed our pass mark (0.2 eV and 25%, with differences under 50% off and 85% right in sign). RPBE met it. Trends between faces are barely tested. No measured case had a halogen, a precursor or a large ligand, or was on Mo or a silicide.", "In all 26 whole reactions that were checked against tabulated enthalpies (of metal halides, carbonyls and RuO₄), all four methods put the way from the gaseous precursor to the film too far uphill, by a mean 1.6 to 1.9 eV a molecule (47% to 57% of the mean size). Their spread doesn't show this error, and how it's shared among the steps is unknown.", "That check is of clean faces. Among spectators only two values were checked, water's binding among O on Ru and CO's barrier to burning among O on Rh (with 0.44 of a layer, against the measured 0.5), and the mean absolute error was 0.18 eV (20% of the mean size) in rev-vdW-DF2, 0.33 (37%) in r²SCAN+rVV10, 0.18 (21%) in optB88-vdW and 0.27 (30%) in RPBE. These are too few for a pass.", "A lower arrangement may exist. A fragment that is no step's reactant has seldom had such a start.", "Of 161 random states and tops on covered faces, a search twice as long from another seed found one lower by over 0.1 eV for 29 (18%), by 1.12 eV at most, and only a higher one for 25. It found one for 1 of the 2 that had none.", "In 14 random cases with no spin in the narrower cells, VASP's r²SCAN+rVV10 gave the saddles' heights over their two ends within 0.008 eV of this program's on average (1.0% of their mean size), and 0.04 eV at worst."], "outcome": "The top is a saddle that was converged on DFT's forces, with a negative curvature along its mode. DFT relaxations from its two sides gave the structures before and after it. Those could stop at 0.05 eV/Å, so either may be a shelf and no true minimum.", "top_above_the_reactants_eV": {"covered": {"rev-vdW-DF2": 0.24, "r²SCAN+rVV10": 0.23, "optB88-vdW": 0.38, "RPBE": 0.46, "range": "0.23 eV, 70% of their mean size (0.15 eV without RPBE)"}}, "top_above_the_free_molecule_eV": {"covered": {"rev-vdW-DF2": -3.77, "r²SCAN+rVV10": -4.46, "optB88-vdW": -3.47, "RPBE": -0.51, "range": "3.95 eV, 129% of their mean size (0.99 eV without RPBE)", "signs": "agree"}}, "entrance": "PET-MAD pressed the molecule through the layer onto the slab and lifted it off in several ways, and DFT relaxed only the highest point of the lowest one or two, with the height of its centre held and springs that keep its bonds from stretching far, which can raise it. A point whose layer then moved by over 0.8 Å is passed over, so the easiest way in may be lower. It lay 5.6 Å from the slab, and at -0.19 eV against the free molecule in rev-vdW-DF2. So no clear barrier over the gas was seen, but the potential may hide one further in. The layer moved by up to 0.4 Å in that relaxation, so a point further in may lie higher.", "rates": {"about": "By transition-state theory, at kT/h over the highest in free energy of the top and the two sides, with no tunnelling, diffusion or count of equivalent paths. Where two fragments meet, a constant is per site, and is to be multiplied by both coverages. The adsorbate's atoms vibrate harmonically on a rigid slab, with imaginary modes and those under 50 cm⁻¹ raised to that, which understates the entropy of what is loosely bound. They leave out the layer's own vibrations and the entropy of its arrangements. The products apart have no energy here, so no rise to them is counted.", "°C": [200, 300, 400], "forward": {"rev-vdW-DF2_zero_point_change_to_the_top_eV": 0.07, "rev-vdW-DF2_prefactor_over_the_top_at_300_°C_per_s": "5.3e+11", "log10_rate_constant_per_s": {"rev-vdW-DF2": [8.4, 8.9, 9.3], "r²SCAN+rVV10": [8.5, 9.1, 9.4], "optB88-vdW": [6.9, 7.7, 8.3], "RPBE": [6.1, 7.1, 7.7], "range": [2.4, 2.0, 1.7], "range_without_RPBE": [1.6, 1.4, 1.1]}}, "from_the_gas": {"about": "Of an ideal gas that is trapped at every collision, and then either leaves or takes this step, on 15 sites a nm². It assumes a free way to where the path begins, which may be a ready hole in the layer, so the real chance may be orders of magnitude lower.", "collisions_per_site_and_s_at_10_Pa": [5000.0, 4500.0, 4200.0], "log10_chance_per_collision_if_the_way_in_is_free": {"rev-vdW-DF2": [0.0, 0.0, 0.0], "r²SCAN+rVV10": [0.0, 0.0, 0.0], "optB88-vdW": [0.0, 0.0, 0.0], "RPBE": [-2.6, -3.5, -4.2], "range": [2.6, 3.5, 4.2], "range_without_RPBE": [0.0, 0.0, 0.0]}}}, "in_rev-vdW-DF2": {"apart": {"Ru(chd)(CO)3*": "Ru to 3 Ru; C to 1 Ru (×5); O to 1 Ru (×2); C to 2 Ru"}, "along_the_path": {"before": {"eV_against_the_top_on_the_structures_mesh": -0.05, "parting_Ru1–C18_Å": 2.18, "bonded": "Ru to 3 Ru; C to 3 Ru (×2); O to 1 Ru (×2); C to 2 Ru; O to 2 Ru"}, "top": {"eV_against_the_top_on_the_structures_mesh": 0.0, "parting_Ru1–C18_Å": 2.48, "bonded": "Ru to 3 Ru; C to 3 Ru (×3); O to 1 Ru (×2); O to 2 Ru"}, "after": {"eV_against_the_top_on_the_structures_mesh": -0.54, "parting_Ru1–C18_Å": 3.72, "bonded": "Ru to 4 Ru; C to 3 Ru (×2); O to 1 Ru; O to 2 Ru; C to 2 Ru"}}, "at_the_top": {"bonds_to_the_slab_Å": {"Ru1–Ru(s)": [2.71, 2.78, 2.83], "C16–Ru(s)": [2.05, 2.21, 2.48], "O17–Ru(s)": [2.16], "C18–Ru(s)": [2.04, 2.06, 2.44], "O19–Ru(s)": [2.21, 2.3], "C20–Ru(s)": [2.13, 2.25, 2.27], "O21–Ru(s)": [2.15]}, "own_bonds_Å": {"Ru1–C2": 2.17, "Ru1–C4": 2.17, "C2–C4": 1.43, "Ru1–C6": 2.26, "C4–C6": 1.42, "C6–C8": 1.51, "C8–C11": 1.54, "Ru1–C14": 2.25, "C2–C14": 1.43, "C11–C14": 1.51, "Ru1–C16": 2.01, "C16–O17": 1.26, "Ru1–C18": 2.48, "C18–O19": 1.31, "Ru1–C20": 1.98, "C20–O21": 1.26}, "bader_charge_e": -1.73, "bader_charges_e": {"Ru1": 0.66, "C2": -0.1, "C4": -0.09, "C6": -0.11, "C8": 0.06, "C11": 0.06, "C14": -0.1, "C16": 0.39, "O17": -1.09, "C18": 0.21, "O19": -1.08, "C20": 0.36, "O21": -1.09}, "work_function_eV": {"the_layer_alone": 4.21, "with_it": 4.03}, "wavenumbers_cm-1": "171i 65 69 82 108 123 142 147 167 182 236 257 297 313 321 341 350 355 364 395 420 431 447 473 504 530 551 588 618 748 799 833 851 879 892 938 974 1000 1009 1057 1100 1110 1127 1161 1213 1251 1302 1323 1361 1391 1408 1412 1417 1443 1445 2894 2907 2967 2986 3071 3086 3100 3119", "to_the_nearest_spectators_Å": ["H7–H(l) 1.98", "O21–H(l) 2.35"]}}, "doubts": ["Some of these results are doubtful; see the notes after them."], "notes_on_the_results": {"doubts": ["Ru(chd)(CO)3* has a ring that lies on the surface, and holds its Ru by only one carbon, so it's well on the way to splitting.", "In rev-vdW-DF2 1 of 7 starts of Ru(chd)(CO)3* didn't stay as they were. The lowest of those became Ru(chd)(CO)2* + CO*, 0.32 eV above the given state, which may be short-lived.", "In rev-vdW-DF2 1 of 5 starts of Ru(chd)(CO)3* on the clean face didn't stay as they were. The lowest of those became Ru(chd)(CO)2* + CO*, 0.67 eV below the given state, which may be short-lived.", "On PET-MAD 11 of 64 starts of Ru(chd)(CO)3* on the clean face broke up, so it may split as it lands. Its state is only the lowest that stayed whole."]}, "run_times": ["a search for a fragment's layers with the learned potential PET-MAD (198 atoms): 7,000 s on 16 vCPUs (AMD EPYC).", "anneals by molecular dynamics, and relaxations with a learned potential, and not DFT (128 atoms): 88 s on one shared H100.", "relaxations with a learned potential, and not DFT (128 atoms): 2 s on one shared H100.", "rev-vdW-DF2 relaxation of a slab in our DFT code, 4 runs (128 atoms): 254 to 761 s each on 16 vCPUs (AMD EPYC).", "rev-vdW-DF2 single point on a slab in our DFT code, with a search for lower electronic states, 4 runs (128 to 149 atoms): 204 to 1,823 s each on 16 vCPUs (AMD EPYC, Intel Xeon).", "a search for a fragment's poses with the learned potential PET-MAD (121 atoms): 1,047 s on 16 vCPUs (AMD EPYC).", "a search for a step's saddles with the learned potential PET-MAD, 3 runs (121 to 149 atoms): 1,523 to 4,058 s each on 16 vCPUs (AMD EPYC, Intel Xeon).", "a search for a fragment's poses among spectators with the learned potential PET-MAD (149 atoms): 2,869 s on 16 vCPUs (Intel Xeon).", "rev-vdW-DF2 search for a saddle and its ends in our DFT code, with the learned potential PET-MAD choosing the steps, 3 runs (149 atoms): 715 to 3,104 s each on 16 vCPUs (AMD EPYC, Intel Xeon).", "r²SCAN+rVV10 single point on a slab in our DFT code, with a search for lower electronic states, 2 runs (128 to 149 atoms): 680 to 1,207 s each on 16 vCPUs (Intel Xeon).", "optB88-vdW single point on a slab in our DFT code, with a search for lower electronic states, 2 runs (128 to 149 atoms): 155 to 269 s each on 16 vCPUs (Intel Xeon).", "RPBE single point on a slab in our DFT code, with a search for lower electronic states, 2 runs (128 to 149 atoms): 75 to 93 s each on 16 vCPUs (AMD EPYC).", "rev-vdW-DF2 force constants of an adsorbate by finite differences in our DFT code, 4 runs (149 atoms): 1,779 to 3,525 s each on 16 vCPUs (AMD EPYC, Intel Xeon)."]}